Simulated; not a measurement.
{"formula": "Cu2Ag5Zn4", "space_group": "C2/m", "property": "plasma frequency and Fermi velocity", "method": {"name": "r²SCAN", "program": "The DFT code and BoltzTraP2 26.3.1", "known_error": "In our tests on 28 metals, its plasma frequencies missed the measured ones by 13% in the median and were mostly too high, most of all in the magnets Fe and FeSn, at 1.7 and 2.6 times the measured."}, "notes": ["BoltzTraP2 interpolated the bands from 2806 irreducible k-points. The sums over the Fermi surface are at 300 K, without spin–orbit coupling. The plasma frequency is Drude's, unscreened. All electrons are taken to have one mean free path λ, which isn't calculated. Correlations that make electrons heavier are left out."], "structure": {"cell": {"a": 16.771, "b": 2.883, "c": 7.084, "beta": 105.51}, "sites": [["Cu", "4i", 0.0666, 0, 0.4377], ["Ag", "2a", 0, 0, 0], ["Ag", "4i", 0.2946, 0, 0.3749], ["Ag", "4i", 0.3576, 0, 0.7862], ["Zn", "4i", 0.1827, 0, 0.9326], ["Zn", "4i", 0.4451, 0, 0.2717]], "relaxed_in": "r²SCAN", "starting_structure": "a calculated one from the Alexandria database"}, "values": {"plasma_frequency_eV": 7.55, "rms_fermi_velocity_1e5_m_per_s": 11.4, "resistivity_times_mean_free_path_1e-16_ohm_m2": 10.4, "lowest_plasma_frequency_eV": 7.47, "highest_plasma_frequency_eV": 7.67, "resistivity_times_mean_free_path_along_best_axis_1e-16_ohm_m2": 9.86, "resistivity_times_mean_free_path_along_worst_axis_1e-16_ohm_m2": 10.8}, "ground_state": {"method": "r²SCAN", "program": "dft", "energy_above_hull_meV_per_atom": 66, "magnetic_order": "none"}, "notes_on_the_results": {"notes": ["The plasma frequency is 7.67 eV at 21° from [10−1], 7.50 along b and 7.47 at 24° from [101], with a root mean square of 7.55. On their own k-mesh, these sums have 0.25 states per eV and atom at the Fermi level.", "The resistivity times λ is 9.86 × 10⁻¹⁶ Ω m² along b, 10.5 along c and 10.8 normal to the bc plane, with a harmonic mean of 10.4."]}, "run_times": {"this_property": ["r²SCAN single point with band energies, 10 runs (11 atoms, 320 k-points): from 10 s (bands at 146 k-points) to 52 s (bands at 936 k-points) on 16 vCPUs, summing to 4.3 min.", "BoltzTraP2, band interpolation and Boltzmann transport, 4 runs (11 atoms): from 11 s (5 bands, 146 irreducible k-points) to 48 s (6 bands, 2,806 irreducible k-points) on 4 vCPUs (AMD EPYC), summing to 85 s.", "Together these used 74 vCPU-minutes."]}}